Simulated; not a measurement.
{"step": "SiCl3N(C(CH3)(NCH(CH3)2))(CH(CH3)2)* → SiCl2N(C(CH3)(NCH(CH3)2))(CH(CH3)2)* + Cl*", "face": "NiSi(111)", "about": "Part of a network of reactions for the thermal atomic layer deposition of NiSi on itself. The slab was cut from the crystal at rev-vdW-DF2's lattice (a = 5.156, b = 3.364, c = 5.600 Å), and is 8.2 Å thick, with its lowest 57% of atoms held and Ni and Si outermost. In rev-vdW-DF2 it had the lowest surface energy, by only 1 to 3%, of 39 endings of 9 low-index faces that aren't polar, each in its smallest cell, at chemical potentials midway between those of the film's equilibria with its two neighbouring solids. In rev-vdW-DF2's tests of this slab with Cl, CO and an adatom, a finer k-mesh than the energies' moved an energy of adsorption by up to 0.01 eV (0.8%), a wider cell (where the site was the same) by 0.009 eV (0.7%), and more held layers by 0.03 eV (2.3%), where the percentages are of those energies' mean size.", "method": "Plane-wave PAW DFT in our DFT code. rev-vdW-DF2 made the structures and vibrations, from starts that learned potentials proposed, and r²SCAN+rVV10, optB88-vdW and RPBE are single points on those structures. optB88-vdW is close kin to rev-vdW-DF2, so their agreement shows little, and RPBE has no dispersion, so it binds large fragments too weakly. A star marks what is adsorbed. Each fragment is alone in its cell on a clean face, where a film that grows is crowded and rough. Energies are electronic, with no zero-point energy unless they say so. The slab is Ni56Si64, with its lowest 68 atoms held, in a cell of 1.54 nm² by 27.5 Å, with a dipole correction. Its k-mesh is 2×2 shifted for structures and 3×3 shifted for energies, which are extrapolated from a Gaussian smearing of 0.2 eV. Each energy had a search for lower electronic states. rev-vdW-DF2's also tested for a magnet, and the other methods have spin only where it found one. Wavenumbers are with the slab held still, so by the reduced mass the stretch of a bond to one of its atoms is too low, by up to about half where that atom is much the lighter. Reactants and products are each at their lowest found, and apart, from runs that aren't among those timed here. For a metal complex that any cycle doses, a whole silane, H2, O2, O3 and N2O, that is only among the forms in which it lands from the gas. Free molecules and solids were relaxed in rev-vdW-DF2 too, in cells and meshes of their own, and each method has one cutoff for them and the slab. Atoms count as bonded within 1.22 times the sum of their covalent radii plus 0.1 Å, and hollows of different stacking aren't told apart.", "search": "The learned potential PET-MAD began 18 scans and 40 guesses with the bonds half made, and refined the lowest, which it also tried at 24 other places. Another learned potential climbed from 32 copies of the lowest tops. DFT tried 3 of the lowest paths, and a lower one may exist. Moves between sites and conformers are taken to be faster than the step. One calculator jumped between all these structures, which is the likely cause of any warning on its trajectory's energy.", "known_errors": ["Against 15 barriers of small molecules on Ru, Rh, Ir and NiAl, derived from measurements (three are those of functionals that match molecular beams, one of them RPBE), the mean absolute error was 0.41 eV (46% of the mean size) in rev-vdW-DF2, 0.50 (55%) in r²SCAN+rVV10, 0.35 (39%) in optB88-vdW and 0.16 (18%) in RPBE. On average rev-vdW-DF2 put the 7 from the gas 0.56 eV (77%) too low, the 5 splittings on the surface 0.29 eV (31%) too low and the 3 recombinations 0.28 eV (22%) too high. In rev-vdW-DF2, 29 differences between them of over 0.2 eV (0.87 on average) were 58% off, and 86% had the right sign. So rev-vdW-DF2 missed our pass mark (0.2 eV and 25%, with differences under 50% off and 85% right in sign). RPBE met it. Trends between faces are barely tested. No measured case had a halogen, a precursor or a large ligand, or was on Mo or a silicide.", "A random 162 steps were searched again on PET-MAD alone, about three times as hard and from another seed. In rev-vdW-DF2 its top was over 0.1 eV lower (about 14% of a typical barrier) in 24, and that much higher in 11. Only 10 of the lower ones were converged saddles that lead to the products, and those were at most 0.5 eV lower.", "As a test of the program alone, VASP made r²SCAN+rVV10 single points on the same structures for 1099 steps of smaller fragments without spin. Its barriers differed from our DFT code's by a mean 0.004 eV (0.6% of their mean size), and by at most 0.03."], "outcome": "The top is a saddle that was converged on DFT's forces, with a negative curvature along its mode. DFT relaxations from its two sides gave the structures before and after it. Those could stop at 0.05 eV/Å, so either may be a shelf and no true minimum.", "top_above_the_reactants_eV": {"rev-vdW-DF2": 0.55, "r²SCAN+rVV10": 0.56, "optB88-vdW": 0.6, "RPBE": 0.95, "range": "0.40 eV, 60% of their mean size (0.05 eV without RPBE)"}, "top_above_the_free_molecule_eV": {"rev-vdW-DF2": -0.48, "r²SCAN+rVV10": -0.65, "optB88-vdW": -0.63, "RPBE": 2.08, "range": "2.73 eV, 284% of their mean size (0.17 eV without RPBE)", "signs": "differ, but only by RPBE's"}, "reaction_energy_eV": {"rev-vdW-DF2": -1.69, "r²SCAN+rVV10": -1.78, "optB88-vdW": -1.63, "RPBE": -1.65, "range": "0.15 eV, 9% of their mean size (0.15 eV without RPBE)", "signs": "agree"}, "rates": {"about": "By transition-state theory, at kT/h over the highest in free energy of the top and the two sides, with no tunnelling, diffusion or count of equivalent paths. Where two fragments meet, a constant is per site, and is to be multiplied by both coverages. The adsorbate's atoms vibrate harmonically on a rigid slab, with imaginary modes and those under 50 cm⁻¹ raised to that, which understates the entropy of what is loosely bound.", "°C": [200, 300, 400], "forward": {"rev-vdW-DF2_zero_point_change_to_the_top_eV": 0.0, "rev-vdW-DF2_prefactor_over_the_top_at_300_°C_per_s": "1.8e+12", "log10_rate_constant_per_s": {"rev-vdW-DF2": [6.4, 7.4, 8.2], "r²SCAN+rVV10": [6.3, 7.4, 8.1], "optB88-vdW": [5.9, 7.0, 7.8], "RPBE": [2.2, 4.0, 5.2], "range": [4.2, 3.4, 3.0], "range_without_RPBE": [0.5, 0.4, 0.4]}}, "backward": {"rev-vdW-DF2_zero_point_change_to_the_top_eV": -0.06, "rev-vdW-DF2_prefactor_over_the_top_at_300_°C_per_s": "3.6e+11", "log10_rate_constant_per_s": {"rev-vdW-DF2": [-11.6, -7.6, -4.7], "r²SCAN+rVV10": [-12.7, -8.4, -5.5], "optB88-vdW": [-11.4, -7.4, -4.6], "RPBE": [-15.4, -10.7, -7.4], "range": [4.0, 3.3, 2.8], "range_without_RPBE": [1.3, 1.0, 0.9]}}, "from_the_gas": {"about": "Of an ideal gas that is trapped at every collision, and then either leaves or takes this step, on 15 sites a nm².", "collisions_per_site_and_s_at_10_Pa": [4900.0, 4400.0, 4100.0], "log10_chance_per_collision": {"rev-vdW-DF2": [-2.8, -3.7, -4.2], "r²SCAN+rVV10": [-1.1, -2.2, -2.9], "optB88-vdW": [-1.3, -2.3, -3.1], "RPBE": [-30.1, -26.2, -23.4], "range": [29.0, 24.0, 20.5], "range_without_RPBE": [1.7, 1.5, 1.3]}}}, "in_rev-vdW-DF2": {"apart": {"SiCl3N(C(CH3)(NCH(CH3)2))(CH(CH3)2)*": "C to 1 Si; N to 1 Si", "SiCl2N(C(CH3)(NCH(CH3)2))(CH(CH3)2)*": "N to 1 Si; Si to 1 Ni", "Cl*": "Cl to 1 Si"}, "along_the_path": {"before": {"eV_against_the_top_on_the_structures_mesh": -0.34, "parting_Si28–Cl31_Å": 2.05, "bonded": "C to 1 Si; N to 1 Si"}, "top": {"eV_against_the_top_on_the_structures_mesh": 0.0, "parting_Si28–Cl31_Å": 2.38, "bonded": "C to 1 Si; N to 1 Si; Cl to 1 Si"}, "after": {"eV_against_the_top_on_the_structures_mesh": -1.38, "parting_Si28–Cl31_Å": 3.74, "bonded": "C to 1 Si; N to 1 Si; Si to 1 Ni; Cl to 1 Si"}}, "at_the_top": {"bonds_to_the_slab_Å": {"C5–Si(s)": [2.08], "N6–Si(s)": [1.77], "Cl31–Si(s)": [2.31]}, "own_bonds_Å": {"C1–C5": 1.54, "C5–N6": 1.46, "N6–C7": 1.5, "C7–C9": 1.53, "C7–C13": 1.53, "C5–N17": 1.54, "N17–C18": 1.51, "C18–C20": 1.54, "C18–C24": 1.53, "N17–Si28": 1.72, "Si28–Cl29": 2.07, "Si28–Cl30": 2.09, "Si28–Cl31": 2.38}, "bader_charge_e": -1.47, "bader_charges_e": {"C1": 0.01, "C5": 0.11, "N6": -1.37, "C7": 0.33, "C9": 0.01, "C13": 0.01, "N17": -1.39, "C18": 0.3, "C20": 0.02, "C24": -0.0, "Si28": 2.56, "Cl29": -0.73, "Cl30": -0.72, "Cl31": -0.68}, "work_function_eV": {"clean": 4.92, "with_it": 4.36}, "largest_move_of_a_slab_atom_Å": 0.48, "wavenumbers_cm-1": "121i 37 60 69 78 83 106 111 122 138 139 149 164 182 194 200 211 215 227 237 240 254 263 277 302 315 335 364 407 410 431 468 472 495 523 544 619 652 780 844 863 887 897 912 916 921 936 953 1006 1050 1071 1079 1101 1117 1119 1149 1157 1289 1300 1331 1334 1344 1348 1353 1367 1370 1411 1418 1423 1428 1433 1437 1441 1444 1444 1461 2888 2929 2936 2938 2954 2971 2978 2990 2995 2997 3016 3020 3022 3026 3039 3042 3046", "structure_Å": "C1 0.00 0.00 2.69; H2 -0.84 0.71 2.71; H3 0.29 -0.21 3.73; H4 -0.37 -0.93 2.23; C5 1.18 0.56 1.88; N6 2.25 -0.42 1.71; C7 2.63 -1.28 2.87; H8 2.32 -0.72 3.77; C9 1.91 -2.64 2.91; H10 0.82 -2.55 2.92; H11 2.21 -3.19 3.82; H12 2.20 -3.25 2.04; C13 4.14 -1.51 2.97; H14 4.49 -2.22 2.20; H15 4.72 -0.58 2.84; H16 4.38 -1.94 3.95; N17 1.66 1.83 2.62; C18 3.08 1.85 3.12; H19 3.58 1.10 2.49; C20 3.22 1.45 4.60; H21 4.17 0.89 4.74; H22 3.25 2.33 5.25; H23 2.39 0.81 4.94; C24 3.84 3.16 2.89; H25 3.78 3.50 1.84; H26 3.50 3.97 3.55; H27 4.90 2.99 3.10; Si28 0.72 3.26 2.81; Cl29 -1.34 3.19 2.89; Cl30 1.08 3.90 4.77; Cl31 1.30 5.47 2.13; Si(s) 0.40 1.03 0.01; Si(s) 2.83 -0.76 0.07; Si(s) 1.71 5.17 -0.12"}}, "notes": ["SiCl3N(C(CH3)(NCH(CH3)2))(CH(CH3)2)* is taken as it lands from the gas, with no full bond from its Si to the slab. A form with one may be much lower, and may be the one in which it lands on another face.", "Whatever has over nine atoms other than H is in a wider cell than the rest. Each energy is taken against its own cell's clean slab.", "In RPBE the reactant lies above the free molecule at this structure, so that method's rates here mean little."], "run_times": ["a search for a fragment's poses with the learned potential PET-MAD (151 atoms): 1,770 s on 16 vCPUs (Intel Xeon).", "a search for a step's saddles with the learned potential PET-MAD (151 atoms): 2,407 s on 16 vCPUs (AMD EPYC).", "rev-vdW-DF2 search for a saddle and its ends in our DFT code, with the learned potential PET-MAD choosing the steps, 2 runs (151 atoms): 1,001 to 1,957 s each on 16 vCPUs (AMD EPYC).", "rev-vdW-DF2 relaxation of a slab in our DFT code (120 atoms): 55 s on 16 vCPUs (AMD EPYC).", "rev-vdW-DF2 single point on a slab in our DFT code, with a search for lower electronic states, 3 runs (120 to 151 atoms): 36 to 768 s each on 16 vCPUs (AMD EPYC).", "r²SCAN+rVV10 single point on a slab in our DFT code, with a search for lower electronic states, 2 runs (120 to 151 atoms): 214 to 274 s each on 16 vCPUs (AMD EPYC).", "optB88-vdW single point on a slab in our DFT code, with a search for lower electronic states, 2 runs (120 to 151 atoms): 69 to 88 s each on 16 vCPUs (AMD EPYC).", "RPBE single point on a slab in our DFT code, with a search for lower electronic states, 2 runs (120 to 151 atoms): 54 to 94 s each on 16 vCPUs (AMD EPYC).", "searches for saddles and their ends with a learned potential, and not DFT (151 atoms): 23 s on one shared H100.", "rev-vdW-DF2 force constants of an adsorbate by finite differences in our DFT code, 6 runs (151 atoms): 890 to 1,391 s each on 16 vCPUs (AMD EPYC, Intel Xeon)."]}